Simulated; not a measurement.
{"formula": "BaO2", "space_group": "Cmce", "property": "lattice thermal conductivity", "of": {"temperature_K": 300}, "method": {"name": "harmonic phonons by finite displacements in r²SCAN", "program": "Our DFT code for the forces and phonopy 4.13 for the interpolation, with our own scripts for the force constants and sums", "known_error": "In our tests of r²SCAN, 11 of 136 crystals with a measured structure had an imaginary mode, and in 7 crystals whose lowest mode was at 20i to 73i cm⁻¹, VASP's lay within 9 cm⁻¹ of it."}, "notes": ["Wavevectors q are in the reciprocal axes of the conventional cell.", "The remaining notes are on the crystal's structure and ground state.", "The gap in r²SCAN is typically 20 to 30% too narrow, by our tests."], "caution": "Some of these results are doubtful; see the notes after them.", "values": {"conductivity_W_per_m_K": null}, "structure": {"cell": {"a": 13.581, "b": 8.14, "c": 7.658}, "sites": [["Ba", "8d", 0.2299, 0, 0], ["Ba", "8f", 0, 0.1848, 0.3581], ["O", "16g", 0.1157, 0.0821, 0.7002], ["O", "16g", 0.1392, 0.239, 0.6113]], "relaxed_in": "r²SCAN", "starting_structure": "a calculated one from the Alexandria database"}, "ground_state": {"method": "r²SCAN", "program": "our DFT code", "energy_above_hull_meV_per_atom": 73, "magnetic_order": "none"}, "notes_on_the_results": {"notes": ["No conductivity was calculated, since the Boltzmann equation needs every phonon to be real.", "There are imaginary modes at 2 of the 6 wavevectors that were calculated. The lowest calculated mode is 45i cm⁻¹ at the zone-boundary point q = (1, 0, 0). It has 54% of its kinetic energy on Ba and 46% on O. O moves furthest. So the crystal would distort at 0 K, unless zero-point motion prevents it. Heat can make such a structure stable, which harmonic phonons can't show.", "The remaining notes are on the crystal's structure and ground state.", "The crystal lies 73 meV per atom above another structure of this formula, a measured one (COD 9013413) in space group I4/mmm."]}, "run_times": {"this_property": ["Our DFT code, r²SCAN single point (24 atoms, 48 k-points): 21 s on 4 vCPUs (Intel Xeon).", "Our DFT code, r²SCAN single point, 86 runs: from 7 s (24 atoms, 48 k-points) to 74 s (48 atoms, 24 k-points) on 16 vCPUs, summing to 38 min.", "Our DFT code, r²SCAN DFPT permittivity and Born charges with their ground state (24 atoms, 3×3×3 k-mesh, further k-points of its own for the field's response): 9 s on 16 vCPUs (AMD EPYC).", "phonopy, phonon spectrum and thermal properties from given force constants (24 atoms): 5 s on 4 vCPUs (AMD EPYC).", "phonopy, phonon density of states from given force constants (24 atoms): 3 s on 4 vCPUs (AMD EPYC).", "Together these used 10 vCPU-hours."]}}